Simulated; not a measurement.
{"material": "Hf0.5Zr0.5O2 with Mg on 3.12% of the cation sites and compensating vacancies on 1.56% of the O sites, as a (001) film at +3% biaxial strain", "series": ["Hf0.5Zr0.5O2 with 1 X on cation sites and 1 anion vacancy, in a cell of 32 formula units, as a (001) film at +3% strain: the element X changes", "Hf0.5Zr0.5O2 with 1 Mg on cation sites and 1 anion vacancy, in a cell of 32 formula units, as a (001) film: the strain changes", "Fluorite oxides with 1 Mg on cation sites and 1 anion vacancy, in a cell of 32 formula units, as a (001) film at +3% strain: the host changes"], "method": "Plane-wave PAW DFT in our DFT code, with static nuclei, in a neutral periodic cell of 32 formula units, Zr16Hf15MgO63. Structures were searched with the learned potential PET-MAD, which also proposed the steps, and relaxed on r²SCAN+rVV10's forces at the k-point (¼, ¼, ¼). Values in r²SCAN, PBEsol and LDA are each relaxed again in that functional, on its own lattice, and HSE06's are single points on the r²SCAN+rVV10 structures. Energies, gaps and charges are taken on four k-points that include Γ, after a search for lower electronic states, which also tries spin in the main method, and in the others if the gap is narrow. A gap is between the last filled and the first empty level there, a defect's included. The smooth cutoff is centred at 570 eV, or 510 eV in HSE06. The film is a bulk cell with no surfaces, whose plane is held at this strain from the same composition's stress-free polar phase (positive is tensile). It can stretch and shear out of that plane. The polar phase's long axis is a, its polar and spacer layers alternate along b, and its polar axis is c. Space groups are those of the pure oxides. The starting state was tested for a plateau by relaxing its atoms further, towards 0.001 eV/Å, and then its cell if they moved, and any fall of over 0.5 meV per formula unit was kept. The reversed states and any minimum on a route weren't tested so. The cations are in one fixed quasi-random arrangement. Coordinations are Hoppe's effective ones, with their weighted bond lengths. The dopants' and vacancies' sites aren't searched again in the reversed state, so it can differ in energy. Uniform reversal is a climbing elastic band on which the rows of anions along c are held in step, as is the ions' net shift along a and b. The atoms are otherwise free. A barrier is its top over the starting state. That top wasn't tested for a second unstable direction, so a lower way may lie beside it. The polarisation is half the charge that a reversal moves along c, by Berry phases. Those phases, and the images' and the reversed state's energies, are at (¼, ¼, ¼). The steepest slope is the field along c at which the band's own path would run downhill throughout. Nothing is relaxed in a field, so it only estimates the intrinsic coercive field. Real films switch by nuclei and moving walls, at lower fields. The free path holds no atoms, and its barrier depends on the cell's size. It was searched with PET-MAD, on which its way between the saddles rests. The other methods have only the saddle that is highest in the main one.", "known_errors": ["The checks against measurements give mean differences, for r²SCAN+rVV10 unless another method is named. Our marks were set beforehand. A value's is in brackets, and changes between compositions or stresses have to be within 50% of their size, with 80% going the right way.", "The polarisation by the tetragonal route, against spontaneous ones inferred from Y-doped HfO2 films: 12% off on 3 values (mark 20%). This met our marks.", "That polarisation, against √3 times the remanent one of (111) HfO2 films with Ce, Y or Zr: 2.1 times as large on 5 values (mark 20%); the changes are 46% off; 2 of 2 go the right way. This missed our marks. A remanent value counts only the part of a film that is polar and switches.", "The steepest slope of a uniform reversal's energy against its polarisation, on the route where it's least, against the coercive fields along c of (111) HfO2 films with Ce, Y or Zr: 7.7 times as large on 5 values (mark 50%). This missed our marks. Films switch by nuclei and moving walls.", "Barriers have no measured values. Other dopants weren't checked, nor the effects of vacancies or strain.", "VASP's r²SCAN+rVV10 differs by 4% on 22 barriers (of 74 meV per formula unit on average).", "In undoped crystals, on 24 barriers (of 106 meV per formula unit on average), the differences from the RPA are 5% for r²SCAN+rVV10, 7% for r²SCAN, 5% for PBEsol, 9% for LDA and 12% for HSE06.", "The free path is searched twice, the second time harder, and the lower sound one is kept. ", "Our DFT code warns that the Berry phases' mesh is coarse, but 2×2×4 k-points changed 15 polarisations by 0.3% at most.", "Another quasi-random arrangement of the dopants changed 48 uniform barriers by 11% on average, and 37 meV per formula unit at most."], "doubts": ["Some of these results are doubtful; see the notes after them."], "starting_state": {"r²SCAN+rVV10": {"a_b_c_A": [5.399, 5.189, 4.996], "angles_deg": [89.9, 89.8, 90.0], "volume_per_cation_site_A3": 34.99, "by_element": {"Mg": {"coordination": 5.0, "bond_A": 2.082, "bader_charge_e": 1.76}, "Hf": {"coordination": 6.4, "bond_A": 2.138, "bader_charge_e": 2.73}, "Zr": {"coordination": 6.4, "bond_A": 2.154, "bader_charge_e": 2.69}, "O": {"coordination": 3.2, "bond_A": 2.146, "bader_charge_e": -1.36}}, "mean_anion_shifts_from_fluorite_A": {"tetragonal_along_a": 0.389, "polar_along_c": 0.228, "antipolar_along_c": 0.25}, "mean_stress_in_the_plane_GPa": 10.9}, "gap_eV": {"r²SCAN+rVV10": 4.05, "HSE06": 5.22}}, "uniform_reversal": {"by the tetragonal structure": {"motion": "The threefold oxygens go back through their fluorite sites, and the same layers end polar.", "barrier_meV_per_formula_unit": null, "polarisation_uC_per_cm2": {"r²SCAN+rVV10": 37.5, "PBEsol": 38.5, "LDA": 43.0}, "reversed_state's_energy_meV_per_formula_unit": {"r²SCAN+rVV10": 9.9, "PBEsol": 8.7, "LDA": 9.0}, "no_field": "The r²SCAN+rVV10 band left this route.", "r²SCAN+rVV10": {"tetragonal_minimum": "none, so the band may pass by other structures", "note": "A structure on the way lies below both polar states, so they're only metastable against it.", "anions'_mean_travel_against_the_cations_A": 0.456, "effective_charge_of_an_anion_over_that_travel_e": -1.83, "images": {"charge_switched_uC_per_cm2": [0.0, 4.0, 8.8, 13.7, 19.4, 25.3, 30.7, 35.6, 38.3, 40.1, 40.4, 40.7, 40.8, 40.7, 40.6, 40.7, 41.0, 43.7, 45.2, 45.6, 44.9, 44.4, 44.2, 31.3, 55.6, 70.1, 75.0], "energy_meV_per_formula_unit": [0.0, 3.1, 5.4, 1.0, -9.3, -23.7, -43.8, -69.3, -89.7, -77.4, -50.4, -21.6, 4.4, 24.6, 35.4, 38.3, 38.3, 34.5, 30.3, 29.7, 30.7, 30.6, 30.4, -14.1, 11.5, 14.0, 9.9], "largest_force_left_eV_per_A": 0.07}}, "top": {"r²SCAN+rVV10": {"a_b_c_A": [5.399, 5.189, 5.015], "angles_deg": [90.6, 87.7, 90.0], "volume_per_cation_site_A3": 35.09, "by_element": {"Mg": {"coordination": 3.9, "bond_A": 2.01, "bader_charge_e": 1.76}, "Hf": {"coordination": 5.9, "bond_A": 2.116, "bader_charge_e": 2.73}, "Zr": {"coordination": 5.8, "bond_A": 2.123, "bader_charge_e": 2.69}, "O": {"coordination": 3.0, "bond_A": 2.119, "bader_charge_e": -1.36}}, "mean_anion_shifts_from_fluorite_A": {"tetragonal_along_a": 0.368, "polar_along_c": -0.023, "antipolar_along_c": 0.021}, "mean_stress_in_the_plane_GPa": 7.7}, "gap_eV": {"r²SCAN+rVV10": 4.47, "HSE06": 5.61}}}, "with the layers changing roles": {"motion": "The spacer layers turn polar as the polar ones turn into spacers. Halfway is the Pbcn structure, or the tetragonal one where the antipolar shift vanishes.", "barrier_meV_per_formula_unit": {"r²SCAN+rVV10": 7.5}, "HSE06_along_the_band": {"about": "The r²SCAN+rVV10 top is image 11, where the start is 0. HSE06 was run on each inner image whose r²SCAN+rVV10 energy over the start is positive and exceeds 80% of HSE06's at that top, and its highest counts as its top. Its own path wasn't relaxed.", "energy_by_image_meV_per_formula_unit": {"2": -0.7, "3": -1.6, "11": 3.4, "the band's end": 6.7}}, "polarisation_uC_per_cm2": {"r²SCAN+rVV10": 37.2, "LDA": 43.0}, "steepest_slope_as_a_field_there_and_back_MV_per_cm": {"r²SCAN+rVV10": [38.4, 25.3]}, "reversed_state's_energy_meV_per_formula_unit": {"r²SCAN+rVV10": 7.3, "LDA": 10.2}, "no_field": "In LDA the band takes another way, or is too irregular for one.", "antipolar_shift_near_halfway_A": {"r²SCAN+rVV10": 0.26, "LDA": 0.27}, "r²SCAN+rVV10": {"note": "A structure on the way lies below both polar states, so they're only metastable against it.", "anions'_mean_travel_against_the_cations_A": 0.451, "effective_charge_of_an_anion_over_that_travel_e": -1.83, "images": {"charge_switched_uC_per_cm2": [0.0, 2.6, 4.8, 6.2, 12.9, 20.9, 29.1, 35.5, 42.2, 46.1, 58.0, 70.9, 74.4], "energy_meV_per_formula_unit": [0.0, 1.7, 4.0, 4.6, 1.3, -10.5, -37.5, -71.2, -85.1, -53.9, -3.8, 7.5, 7.3], "largest_force_left_eV_per_A": 0.07}}, "top": {"r²SCAN+rVV10": {"a_b_c_A": [5.399, 5.189, 5.007], "angles_deg": [90.2, 88.0, 90.0], "volume_per_cation_site_A3": 35.04, "by_element": {"Mg": {"coordination": 5.0, "bond_A": 2.112, "bader_charge_e": 1.77}, "Hf": {"coordination": 6.3, "bond_A": 2.129, "bader_charge_e": 2.73}, "Zr": {"coordination": 6.1, "bond_A": 2.14, "bader_charge_e": 2.69}, "O": {"coordination": 3.2, "bond_A": 2.137, "bader_charge_e": -1.36}}, "mean_anion_shifts_from_fluorite_A": {"tetragonal_along_a": 0.4, "polar_along_c": -0.202, "antipolar_along_c": 0.255}, "mean_stress_in_the_plane_GPa": 9.0}, "gap_eV": {"r²SCAN+rVV10": 4.05, "HSE06": 5.21}}}, "across the cation planes": {"motion": "The threefold oxygens go on through a plane of cations, by the Pbcm structure. That moves charge the opposite way to the other two routes.", "barrier_meV_per_formula_unit": {"r²SCAN+rVV10": 156.0, "PBEsol": 155.5, "LDA": 139.0, "HSE06": 195.5}, "polarisation_uC_per_cm2": {"r²SCAN+rVV10": 72.1, "PBEsol": 71.6, "LDA": 68.8}, "steepest_slope_as_a_field_there_and_back_MV_per_cm": {"r²SCAN+rVV10": [15.0, 14.9], "PBEsol": [15.2, 15.3], "LDA": [14.5, 14.5]}, "reversed_state's_energy_meV_per_formula_unit": {"r²SCAN+rVV10": 0.8, "PBEsol": 0.6, "LDA": 0.4}, "r²SCAN+rVV10": {"anions'_mean_travel_against_the_cations_A": 0.771, "effective_charge_of_an_anion_over_that_travel_e": -2.08, "images": {"charge_switched_uC_per_cm2": [0.0, 8.9, 20.1, 34.9, 52.6, 72.4, 91.3, 109.0, 124.0, 135.4, 144.3], "energy_meV_per_formula_unit": [0.0, 9.1, 39.6, 87.5, 135.1, 155.9, 136.6, 89.9, 41.2, 10.0, 0.8], "largest_force_left_eV_per_A": 0.04}}, "top": {"r²SCAN+rVV10": {"a_b_c_A": [5.399, 5.189, 4.821], "volume_per_cation_site_A3": 33.76, "by_element": {"Mg": {"coordination": 4.9, "bond_A": 2.068, "bader_charge_e": 1.76}, "Hf": {"coordination": 6.5, "bond_A": 2.157, "bader_charge_e": 2.72}, "Zr": {"coordination": 6.3, "bond_A": 2.165, "bader_charge_e": 2.67}, "O": {"coordination": 3.2, "bond_A": 2.15, "bader_charge_e": -1.36}}, "mean_anion_shifts_from_fluorite_A": {"tetragonal_along_a": 0.356, "polar_along_c": 0.593, "antipolar_along_c": 0.593}, "mean_stress_in_the_plane_GPa": 13.3}, "gap_eV": {"r²SCAN+rVV10": 3.47, "HSE06": 4.64}}}}, "easiest_uniform_route": {"r²SCAN+rVV10": "with the layers changing roles"}, "lowest_free_path_found": {"search": "PET-MAD relaxed 14 paths, towards 3 reversed states. The one that was kept, by its r²SCAN+rVV10 top, began as the route with the layers changing roles, taken as a moving front. It has 2 high summits in PET-MAD, of which r²SCAN+rVV10 refined 1.", "barrier_meV_per_formula_unit": {"r²SCAN+rVV10": 7.4, "LDA": 13.0}, "note": "Its rows of oxygen are in step at its top, as at a saddle of uniform reversal, though a single atom can lead the motion there.", "PET-MAD": {"deepest_well_on_the_way_under_both_polar_states_meV_per_formula_unit": 105}, "r²SCAN+rVV10": {"barrier_eV_per_cell": 0.24, "rows_of_oxygen_at_the_top": {"under a fifth of the way": 0, "on their way": 0, "over four fifths of the way": 16}}, "top": {"r²SCAN+rVV10": {"a_b_c_A": [5.399, 5.189, 5.006], "angles_deg": [90.2, 88.1, 90.0], "volume_per_cation_site_A3": 35.04, "by_element": {"Mg": {"coordination": 5.0, "bond_A": 2.114, "bader_charge_e": 1.77}, "Hf": {"coordination": 6.3, "bond_A": 2.129, "bader_charge_e": 2.73}, "Zr": {"coordination": 6.1, "bond_A": 2.141, "bader_charge_e": 2.69}, "O": {"coordination": 3.2, "bond_A": 2.138, "bader_charge_e": -1.36}}, "mean_anion_shifts_from_fluorite_A": {"tetragonal_along_a": 0.399, "polar_along_c": -0.204, "antipolar_along_c": 0.254}, "mean_stress_in_the_plane_GPa": 9.2}, "gap_eV": {"r²SCAN+rVV10": 4.05, "HSE06": 5.2}}}, "changes": {"from": "Hf0.5Zr0.5O2 with Mg on 3.12% of the cation sites and compensating vacancies on 1.56% of the O sites, as a (001) film at 0% biaxial strain", "the barrier to uniform reversal with the layers changing roles, in meV per formula unit": "Not compared, as the two cases' bands pass by different structures halfway.", "the barrier to uniform reversal across the cation planes, in meV per formula unit": {"r²SCAN+rVV10": 10.1, "PBEsol": 7.2, "LDA": -7.2, "HSE06": 22.2, "methods_agree_on_the_sign": "no among these, but the polar phase isn't kept in r²SCAN"}, "the barrier on the lowest free path found, in meV per formula unit": {"r²SCAN+rVV10": -25.0, "LDA": -19.5, "methods_agree_on_the_sign": "yes among these, but the polar phase isn't kept in r²SCAN, and there is no value in PBEsol", "note": "The other case's record lists a doubt on this. The two paths lead to different reversed states, by different routes, which the methods can rank differently. The two paths differ in kind, as only one has its rows in step at its top."}, "the polarisation that reverses by the tetragonal structure, in μC/cm²": {"r²SCAN+rVV10": -12.2, "PBEsol": -11.8, "LDA": -9.2, "methods_agree_on_the_sign": "yes among these, but the polar phase isn't kept in r²SCAN"}, "the polarisation that reverses across the cation planes, in μC/cm²": {"r²SCAN+rVV10": 5.8, "PBEsol": 5.6, "LDA": 2.8, "methods_agree_on_the_sign": "yes among these, but the polar phase isn't kept in r²SCAN"}}, "r²SCAN+rVV10_structure_at_the_top_with_the_layers_changing_roles": {"cell_A": [[10.797, 0.0, 0.0], [0.0, 10.378, 0.0], [0.349, -0.036, 10.007]], "fractional_positions": {"Mg": "0.0355 0.0063 0.0348", "Hf": "0.0140 0.9970 0.5338; 0.9835 0.2564 0.7821; 0.0185 0.4866 0.5226; 0.9835 0.7622 0.2765; 0.2688 0.2626 0.5277; 0.2618 0.7655 0.5330; 0.4826 0.2463 0.2723; 0.4813 0.2586 0.7786; 0.5122 0.4883 0.0362; 0.5172 0.4892 0.5289; 0.4795 0.7536 0.2798; 0.7296 0.0128 0.7667; 0.7633 0.2585 0.0334; 0.7695 0.2649 0.5296; 0.7590 0.7512 0.0375", "Zr": "0.9814 0.2419 0.2660; 0.0098 0.4895 0.0385; 0.0042 0.7305 0.7532; 0.2320 0.9933 0.2790; 0.2252 0.0034 0.7771; 0.2619 0.2576 0.0341; 0.2364 0.5069 0.2704; 0.2324 0.4912 0.7850; 0.2609 0.7643 0.0287; 0.5203 0.9898 0.0282; 0.5105 0.9941 0.5310; 0.4807 0.7446 0.7694; 0.7352 0.9949 0.2769; 0.7369 0.5025 0.2797; 0.7357 0.4999 0.7843; 0.7617 0.7645 0.5367", "O": "0.1764 0.1047 0.1169; 0.0654 0.0959 0.3618; 0.1772 0.1001 0.6019; 0.0635 0.0967 0.8512; 0.1076 0.3645 0.1625; 0.1618 0.3831 0.4139; 0.1087 0.3619 0.6567; 0.1392 0.3571 0.9092; 0.1742 0.5978 0.1021; 0.0649 0.6016 0.3555; 0.1602 0.6157 0.6269; 0.0666 0.5867 0.8641; 0.1126 0.8588 0.1585; 0.1402 0.8643 0.4088; 0.1107 0.8672 0.6521; 0.1416 0.8620 0.9022; 0.4275 0.1517 0.1025; 0.3162 0.1557 0.3565; 0.4269 0.1580 0.6087; 0.3167 0.1570 0.8574; 0.3593 0.3866 0.1579; 0.4093 0.3775 0.4094; 0.3586 0.3938 0.6553; 0.3918 0.3920 0.9063; 0.4200 0.6454 0.1178; 0.3139 0.6584 0.3633; 0.4203 0.6515 0.6023; 0.3161 0.6524 0.8562; 0.3596 0.8900 0.1560; 0.3905 0.8878 0.4078; 0.3563 0.8908 0.6581; 0.4085 0.8755 0.9089; 0.6742 0.0989 0.1110; 0.5646 0.0931 0.3548; 0.6750 0.1024 0.5972; 0.5652 0.0999 0.8526; 0.6070 0.3591 0.1598; 0.6569 0.3756 0.4135; 0.6095 0.3639 0.6598; 0.6417 0.3668 0.9095; 0.6724 0.5928 0.1082; 0.5652 0.5985 0.3594; 0.6708 0.6059 0.6176; 0.5714 0.6036 0.8690; 0.6055 0.8526 0.1549; 0.6421 0.8646 0.4088; 0.6076 0.8680 0.6620; 0.6808 0.8876 0.9161; 0.9212 0.1552 0.1025; 0.8142 0.1543 0.3579; 0.9240 0.1559 0.6109; 0.8148 0.1603 0.8563; 0.8554 0.3891 0.1581; 0.9054 0.3792 0.4068; 0.8592 0.3963 0.6562; 0.8896 0.3904 0.9084; 0.9208 0.6498 0.1146; 0.8134 0.6609 0.3609; 0.9228 0.6498 0.5974; 0.8281 0.6687 0.8591; 0.8546 0.8830 0.1491; 0.8920 0.8918 0.4123; 0.8652 0.8897 0.6782"}}, "notes_on_the_results": {"doubts": ["In r²SCAN, the polar phase relaxed to a structure nearer to the monoclinic phase. It ended 0.09 Å rms from the pure monoclinic phase, with 0 atoms over 0.7 Å from its sites, and 10% of the way to the tetragonal phase.", "In r²SCAN+rVV10 the band by the tetragonal structure doubles back, so its top (38.4 meV per formula unit) isn't counted as this route's barrier, and nor are the other methods'.", "In PBEsol, the reversed state of the route with the layers changing roles relaxed to a structure nearer to the monoclinic phase. It ended 0.08 Å rms from the pure monoclinic phase, with 0 atoms over 0.7 Å from its sites, and 8% of the way to the tetragonal phase.", "In r²SCAN+rVV10 the band with the layers changing roles passes through a structure 85 meV per formula unit below both polar states. The barrier that is given counts from the start, and the climb out of that structure is larger.", "On the route with the layers changing roles none of HSE06's inner points lies above the end, so it's given no barrier.", "In LDA the band with the layers changing roles settled on another way than in r²SCAN+rVV10, so its top (13.3 meV per formula unit) isn't counted as this route's barrier.", "In PBEsol no saddle was found near the free path's top, so it has no value there.", "In PET-MAD the free path passes through a structure 105 meV per formula unit below both polar states. The barrier that is given counts from the start, and the climb out of that structure is larger.", "The structure found as the free path's top lies no higher than an end of its path in HSE06 (3.8 meV per formula unit), so it's no top there, and isn't given as a barrier."]}, "run_times": ["tighter r²SCAN+rVV10 relaxations of the phases in our DFT code, 5 runs (95 atoms): 62 to 126 s each on 8 vCPUs (AMD EPYC, Intel Xeon).", "one route's r²SCAN+rVV10 relaxations and elastic bands in our DFT code, with starts and steps from PET-MAD, 4 runs (95 atoms): 1,137 to 8,108 s each on 8 vCPUs (AMD EPYC, Intel Xeon).", "a search for paths with PET-MAD, and its r²SCAN+rVV10 saddles in our DFT code, 2 runs (95 atoms): 1,863 to 3,578 s each on 16 vCPUs (Intel Xeon).", "r²SCAN+rVV10 single points in our DFT code, with a search for lower electronic states and Bader charges (95 atoms): 1,823 s on 8 vCPUs (AMD EPYC 9755).", "the phases, bands and saddle relaxed again in r²SCAN, in our DFT code, with steps from PET-MAD (95 atoms): 398 s on 8 vCPUs (AMD EPYC).", "tighter r²SCAN relaxations of the phases in our DFT code (95 atoms): 213 s on 8 vCPUs (Intel Xeon).", "r²SCAN single points in our DFT code, with a search for lower electronic states (95 atoms): 308 s on 8 vCPUs (Intel Xeon).", "the phases, bands and saddle relaxed again in PBEsol, in our DFT code, with steps from PET-MAD (95 atoms): 3,980 s on 8 vCPUs (AMD EPYC).", "tighter PBEsol relaxations of the phases in our DFT code (95 atoms): 230 s on 8 vCPUs (AMD EPYC).", "PBEsol single points in our DFT code, with a search for lower electronic states (95 atoms): 161 s on 8 vCPUs (AMD EPYC).", "the phases, bands and saddle relaxed again in LDA, in our DFT code, with steps from PET-MAD (95 atoms): 6,807 s on 8 vCPUs (Intel Xeon).", "tighter LDA relaxations of the phases in our DFT code (95 atoms): 160 s on 8 vCPUs (AMD EPYC).", "LDA single points in our DFT code, with a search for lower electronic states (95 atoms): 166 s on 8 vCPUs (AMD EPYC 9755).", "HSE06 single points in our DFT code, with a search for lower electronic states, 3 runs (95 atoms): 15 to 66 s each on one H100.", "r²SCAN+rVV10 single points in our DFT code, with a search for lower electronic states and Berry phases (95 atoms): 7,732 s on 8 vCPUs (Intel Xeon).", "PBEsol single points in our DFT code, with a search for lower electronic states and Berry phases (95 atoms): 682 s on 8 vCPUs (AMD EPYC).", "LDA single points in our DFT code, with a search for lower electronic states and Berry phases (95 atoms): 894 s on 8 vCPUs (AMD EPYC 9755)."]}